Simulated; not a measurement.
{"material": "amorphous SiO₂/largely crystalline HfO₂ with an oxide layer of 75% Ac and 25% Ga", "family": "dipole layers between amorphous silica and largely crystalline hafnia", "design": {"dopant": "Ac", "codopant": "Ga", "share": 25}, "added_cations_1e14_per_cm2": {"Ac": 5.44, "Ga": 1.81}, "method": "Learned potentials made this structure. NEP89 quenched the two films, and PET-MAD relaxed them, and then, with every mass set to 25 u, melted the middle of the stack at 5000 K, held it at 3200 K for 4.5 ps, cooled it to 1400 K in 9 ps and then to 100 K, and relaxed it. r²SCAN at 500 eV (PAW, Γ point, dipole correction) then relaxed it for up to 12 steps, towards 0.12 eV/Å. Atoms tagged 0 stayed where the potentials put them, and those tagged 2 moved as one body. The undoped stacks' and crystalline oxides' values were calculated beforehand in the DFT code, with the same PAW files. A threshold shift is the vacuum step of a blank, which is the same stack with a layer of HfO₂, less this stack's.", "check_against_measurements": "This method missed its check: for six elements, differences between mean shifts were 0.32 V off, where 0.25 was allowed and predicting no change gives 0.44. That supports a large change's direction, and not its size. The other quantities are unchecked. No measured shift was compared for Ac. No measured shift was compared for Ga.", "limits": "There is no silicon channel, gate metal or fixed charge, and the layer was put at the interface by hand. The potentials have no explicit long-range electrostatics. PET-MAD's energies favour large dipoles more than r²SCAN's do, so it probably exaggerates differences between layers. The slab's free faces can set its gap. The melt's height is fixed by an assumed volume for each oxide, which the added thickness mostly repeats.", "note": "This is one small glass. Its step scatters from glass to glass by 0.6 to 1.2 V, depending on the layer, so only the mean of many is a prediction. A state's shares are as the DFT code divides it among the atoms, and another division would give other shares.", "zero_of_the_shifts": "The blank only adds HfO₂ to HfO₂, which should shift nothing, yet its vacuum step lies 0.26 ± 0.05 V from that of the stack with no layer, for an unknown cause. So the zero of these shifts is unsure by about that much, and those from the blank were mostly more negative than the measured ones.", "threshold_shift_of_all_cells_V": {"mean": -0.491, "standard_error": 0.072, "cells": 126, "mean_from_the_stack_with_no_layer": -0.238}, "r2SCAN": {"vacuum_step_hafnia_less_silica_eV": 1.013, "slab_gap_eV": 3.231, "highest_filled_state_shares": {"O": 0.95, "Si": 0.0, "Hf": 0.05, "Ac": 0.0, "Ga": 0.0}, "lowest_empty_state_shares": {"O": 0.71, "Si": 0.21, "Hf": 0.0, "Ac": 0.07, "Ga": 0.02}, "threshold_shift_V": -1.929, "largest_force_left_eV_per_angstrom": 0.589, "dopants": {"Ac": {"effective_coordination_number": 5.23, "oxygen_bond_angstrom": 2.509, "share_of_its_oxygens_on_Si": 0.62, "share_of_its_oxygens_on_Hf": 0.42}, "Ga": {"effective_coordination_number": 3.95, "oxygen_bond_angstrom": 1.868, "share_of_its_oxygens_on_Si": 0.57, "share_of_its_oxygens_on_Hf": 0.14}}, "Si_O_Si_bridges": 40, "oxygens_on_one_Si": 16, "O_O_bonds": 0}, "structure_from_the_learned_potentials": {"cell_angstrom": [10.5, 10.5, 30.0], "elements": "O O O O O O O O O O Si O O Si O Si O Si Si Si O O Si O Si Si O O O O O O O O O Si Si Si Si O O O O Si Si Si Si O O O O O O Si O Si Si Si O Si Si O O O Si O O O O O O O O O Hf O O Hf O O O O Hf Hf O Hf Hf O O O O O O O Hf Hf Hf O O O Hf O O O O Hf O O O O O Hf Hf O O O O Hf O O O Hf Hf O O Hf Hf O O O Hf O Hf O O Hf Hf O Hf O Hf O O O O Ac O Ga O O Ac Ac O O Ga O O O O O Ac Ac O Ac", "tags": "11111101011001100110110011000111111010000000110010101101010001010100000021221212222211112112111112211221111222121222221121212211222221111121221111111111111111111111", "positions_angstrom": [[0.51, 5.416, 13.375], [7.064, 7.971, 16.219], [9.464, 9.766, 10.978], [1.05, 0.623, 10.495], [9.678, 5.24, 11.257], [0.61, 3.099, 11.611], [4.453, 9.65, 6.941], [9.891, 3.014, 15.949], [8.537, 1.467, 6.493], [4.788, 9.353, 12.824], [5.735, 7.152, 16.582], [7.376, 3.233, 5.18], [0.946, 4.693, 7.182], [3.128, 6.051, 11.96], [5.846, 0.222, 10.847], [6.876, 3.673, 9.103], [5.668, 2.308, 6.705], [6.796, 1.341, 15.646], [1.61, 2.238, 10.588], [7.638, 4.477, 6.221], [7.443, 4.775, 10.136], [6.964, 2.135, 9.626], [7.037, 1.801, 5.965], [3.736, 7.984, 9.0], [9.852, 1.429, 15.925], [10.348, 10.289, 9.715], [4.227, 7.091, 6.594], [0.634, 2.072, 6.773], [2.06, 8.692, 7.075], [7.399, 9.03, 12.298], [3.643, 5.078, 13.173], [4.279, 6.092, 10.813], [5.858, 0.193, 15.028], [3.007, 2.127, 11.351], [9.798, 7.817, 12.568], [10.15, 5.696, 7.205], [10.037, 6.733, 13.826], [1.544, 3.213, 7.511], [5.978, 0.838, 9.352], [6.539, 0.26, 5.588], [0.088, 8.867, 8.907], [5.784, 6.479, 8.57], [7.687, 3.846, 7.719], [4.573, 2.698, 7.831], [5.904, 9.321, 11.694], [4.888, 7.134, 9.749], [0.469, 8.68, 7.325], [9.09, 5.178, 6.08], [5.753, 8.17, 10.595], [5.279, 3.87, 8.745], [6.492, 1.57, 17.226], [10.352, 9.984, 6.549], [2.622, 7.438, 12.637], [8.688, 8.437, 11.543], [9.738, 0.863, 8.68], [0.557, 4.708, 11.862], [5.798, 6.813, 6.963], [8.73, 5.774, 10.088], [4.536, 1.378, 8.787], [9.944, 0.983, 7.079], [3.575, 8.362, 7.411], [8.737, 6.194, 14.486], [6.461, 5.6, 6.134], [1.875, 5.336, 11.179], [6.073, 9.755, 6.804], [4.767, 5.053, 19.213], [9.519, 5.755, 8.698], [6.605, 8.215, 6.652], [3.15, 3.108, 7.17], [6.627, 10.364, 8.22], [1.504, 2.949, 9.099], [10.481, 7.232, 6.808], [4.695, 1.266, 23.003], [3.239, 7.797, 20.41], [1.193, 7.987, 24.393], [1.19, 9.241, 22.809], [9.801, 6.423, 17.313], [6.442, 5.402, 23.292], [6.449, 2.577, 20.855], [1.195, 6.515, 23.005], [6.441, 4.028, 24.762], [8.189, 9.243, 22.81], [9.942, 5.404, 23.292], [4.694, 2.735, 24.394], [4.706, 2.378, 19.088], [1.184, 3.622, 20.722], [9.984, 1.101, 19.436], [9.862, 5.11, 21.103], [8.192, 6.518, 23.002], [1.119, 4.952, 19.207], [1.244, 10.217, 19.201], [1.196, 3.99, 22.813], [8.203, 7.54, 19.109], [6.519, 10.397, 21.112], [2.809, 6.104, 19.217], [1.322, 8.864, 20.618], [2.898, 1.085, 19.342], [2.944, 1.588, 24.82], [2.942, 4.029, 24.771], [8.372, 0.891, 15.356], [8.222, 3.672, 20.688], [9.938, 1.589, 24.82], [2.944, 6.839, 24.82], [6.462, 5.113, 21.177], [1.162, 2.241, 19.18], [6.498, 6.321, 19.512], [1.218, 7.457, 19.031], [6.442, 9.279, 24.768], [8.193, 1.271, 22.994], [4.693, 6.518, 23.001], [2.96, 10.305, 21.142], [9.94, 0.153, 23.293], [4.692, 3.691, 20.739], [6.441, 6.836, 24.819], [9.942, 6.839, 24.818], [4.698, 9.242, 22.808], [4.69, 3.99, 22.811], [2.942, 0.153, 23.292], [6.351, 7.849, 20.805], [9.94, 2.564, 20.987], [1.192, 1.266, 23.009], [4.732, 9.13, 20.716], [4.694, 7.987, 24.392], [9.886, 10.365, 21.1], [2.943, 9.28, 24.761], [8.192, 2.737, 24.389], [6.498, 1.148, 19.343], [8.281, 2.26, 19.144], [8.192, 3.995, 22.807], [6.447, 1.586, 24.817], [8.192, 7.987, 24.393], [9.941, 4.03, 24.764], [6.445, 0.15, 23.292], [2.969, 2.534, 20.877], [3.21, 2.562, 14.827], [9.998, 6.324, 19.386], [8.222, 8.972, 20.694], [8.164, 10.181, 19.06], [1.192, 2.739, 24.397], [6.33, 2.75, 14.934], [2.943, 5.401, 23.297], [9.937, 9.28, 24.765], [10.002, 7.854, 20.819], [2.924, 5.098, 21.077], [2.987, 5.48, 17.234], [2.521, 6.276, 15.18], [8.066, 4.988, 19.055], [2.35, 1.101, 15.63], [0.584, 0.787, 14.964], [8.341, 7.308, 10.451], [1.418, 9.511, 13.047], [9.026, 8.743, 17.046], [10.008, 0.659, 17.336], [5.333, 7.365, 18.147], [4.703, 9.394, 14.677], [2.944, 10.015, 14.751], [2.979, 1.378, 17.287], [0.534, 7.706, 14.703], [5.927, 5.539, 16.332], [4.538, 7.758, 15.551], [4.552, 2.789, 13.044], [4.548, 3.442, 16.98], [4.74, 10.358, 19.164], [8.406, 4.763, 16.383]]}, "structure_after_r2SCAN": {"cell_angstrom": [10.5, 10.5, 30.0], "elements": "O O O O O O O O O O Si O O Si O Si O Si Si Si O O Si O Si Si O O O O O O O O O Si Si Si Si O O O O Si Si Si Si O O O O O O Si O Si Si Si O Si Si O O O Si O O O O O O O O O Hf O O Hf O O O O Hf Hf O Hf Hf O O O O O O O Hf Hf Hf O O O Hf O O O O Hf O O O O O Hf Hf O O O O Hf O O O Hf Hf O O Hf Hf O O O Hf O Hf O O Hf Hf O Hf O Hf O O O O Ac O Ga O O Ac Ac O O Ga O O O O O Ac Ac O Ac", "tags": "11111101011001100110110011000111111010000000110010101101010001010100000021221212222211112112111112211221111222121222221121212211222221111121221111111111111111111111", "positions_angstrom": [[0.446, 5.415, 13.352], [6.846, 8.552, 16.185], [9.246, 9.817, 10.828], [1.019, 0.586, 10.475], [9.764, 5.21, 11.181], [0.614, 3.045, 11.611], [4.453, 9.65, 6.941], [10.175, 2.708, 15.6], [8.537, 1.467, 6.493], [4.766, 9.205, 12.741], [5.889, 7.292, 16.596], [7.376, 3.233, 5.18], [0.946, 4.693, 7.182], [3.263, 5.841, 12.007], [5.87, 0.234, 10.862], [6.876, 3.673, 9.103], [5.668, 2.308, 6.705], [7.196, 1.148, 15.174], [1.61, 2.197, 10.586], [7.638, 4.477, 6.221], [7.479, 4.724, 10.155], [6.964, 2.134, 9.615], [7.037, 1.801, 5.965], [3.736, 7.984, 9.0], [10.199, 1.134, 15.459], [10.3, 10.283, 9.718], [4.227, 7.091, 6.594], [0.634, 2.072, 6.773], [2.06, 8.692, 7.075], [7.397, 8.931, 12.3], [3.82, 4.822, 13.117], [4.354, 6.058, 10.797], [6.056, 0.258, 14.411], [3.032, 2.01, 11.249], [9.957, 7.843, 12.297], [10.15, 5.696, 7.205], [10.145, 6.897, 13.655], [1.544, 3.213, 7.511], [5.978, 0.838, 9.352], [6.539, 0.26, 5.588], [0.088, 8.867, 8.907], [5.784, 6.479, 8.57], [7.687, 3.846, 7.719], [4.573, 2.698, 7.831], [5.928, 9.282, 11.673], [4.898, 7.133, 9.753], [0.469, 8.68, 7.325], [9.09, 5.178, 6.08], [5.788, 8.23, 10.474], [5.279, 3.87, 8.745], [6.966, 1.181, 16.759], [10.352, 9.984, 6.549], [2.762, 7.195, 12.707], [8.689, 8.433, 11.472], [9.738, 0.863, 8.68], [0.604, 4.658, 11.867], [5.798, 6.813, 6.963], [8.746, 5.758, 10.096], [4.536, 1.378, 8.787], [9.944, 0.983, 7.079], [3.575, 8.362, 7.411], [8.791, 6.614, 14.409], [6.461, 5.6, 6.134], [1.966, 5.206, 11.202], [6.073, 9.755, 6.804], [5.341, 4.602, 18.756], [9.519, 5.755, 8.698], [6.605, 8.215, 6.652], [3.15, 3.108, 7.17], [6.627, 10.364, 8.22], [1.504, 2.949, 9.099], [10.481, 7.232, 6.808], [5.276, 0.751, 22.472], [3.663, 7.332, 20.188], [1.774, 7.472, 23.862], [1.771, 8.726, 22.278], [10.551, 6.007, 16.685], [7.022, 4.887, 22.761], [7.026, 2.091, 20.377], [1.776, 6.0, 22.474], [7.022, 3.512, 24.232], [8.77, 8.728, 22.279], [10.523, 4.889, 22.762], [5.275, 2.22, 23.863], [5.272, 1.942, 18.628], [1.72, 3.184, 20.196], [10.532, 0.647, 18.944], [10.449, 4.634, 20.544], [8.773, 6.003, 22.471], [1.744, 4.557, 18.717], [1.806, 9.808, 18.672], [1.777, 3.474, 22.282], [8.742, 7.086, 18.496], [7.051, 9.879, 20.573], [3.452, 5.745, 18.857], [1.842, 8.443, 20.104], [3.453, 0.652, 18.915], [3.525, 1.072, 24.289], [3.523, 3.513, 24.24], [8.732, 0.588, 14.826], [8.799, 3.207, 20.152], [10.519, 1.074, 24.289], [3.525, 6.324, 24.289], [7.097, 4.629, 20.608], [1.678, 1.818, 18.688], [7.062, 5.83, 18.957], [1.852, 7.058, 18.471], [7.023, 8.764, 24.237], [8.774, 0.756, 22.463], [5.274, 6.002, 22.47], [3.53, 9.837, 20.619], [10.521, -0.362, 22.762], [5.27, 3.21, 20.243], [7.022, 6.321, 24.288], [10.523, 6.324, 24.288], [5.28, 8.727, 22.277], [5.271, 3.475, 22.28], [3.523, -0.362, 22.762], [6.968, 7.332, 20.313], [10.49, 2.077, 20.494], [1.772, 0.75, 22.478], [5.292, 8.572, 20.115], [5.275, 7.472, 23.861], [10.486, 9.856, 20.581], [3.524, 8.765, 24.23], [8.773, 2.222, 23.858], [7.033, 0.692, 18.85], [8.826, 1.802, 18.645], [8.774, 3.48, 22.276], [7.028, 1.071, 24.286], [8.773, 7.472, 23.863], [10.522, 3.515, 24.233], [7.026, -0.365, 22.761], [3.512, 2.086, 20.397], [3.547, 2.31, 14.529], [10.62, 5.885, 18.798], [8.765, 8.469, 20.16], [8.723, 9.74, 18.59], [1.773, 2.223, 23.866], [6.859, 2.682, 14.647], [3.524, 4.885, 22.766], [10.518, 8.765, 24.234], [10.553, 7.359, 20.233], [3.516, 4.615, 20.602], [3.631, 5.141, 16.87], [2.43, 6.247, 15.31], [8.704, 4.541, 18.485], [2.662, 0.917, 15.363], [0.975, 0.666, 14.483], [8.288, 7.272, 10.417], [1.938, 9.424, 12.826], [9.243, 8.448, 16.472], [10.431, 0.247, 16.797], [5.412, 7.224, 18.196], [5.032, 9.252, 14.675], [3.233, 9.748, 14.76], [3.496, 1.157, 16.919], [0.65, 7.884, 14.47], [6.668, 5.831, 16.584], [4.675, 7.558, 15.486], [4.849, 2.553, 12.778], [4.99, 3.138, 16.594], [5.258, 9.938, 18.663], [8.775, 4.536, 15.914]]}, "run_times": ["melt and quench of 2 cells with the learned potential PET-MAD, 64 runs (164 atoms): 3,773 to 7,438 s each on 4 vCPUs (AMD EPYC).", "r²SCAN relaxation, 128 runs (164 atoms): 340 to 8,489 s each on 16 vCPUs (AMD EPYC, Intel Xeon).", "HSE06 single point, 4 runs (164 atoms): 819 to 1,460 s each on 16 vCPUs (AMD EPYC)."]}